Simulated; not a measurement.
{"material": "GaSe on Bi₂Te₃", "family": "stacked monolayers of unlike semiconductors", "design": {"first": "Bi2Te3", "second": "GaSe"}, "what": "The band offsets of one monolayer on another. The barrier for an electron is the second sheet's conduction edge less the first's, and for a hole the first's valence edge less the second's. Where a sheet's two faces are of different elements, the one named last faces the other sheet. A polar sheet's free structure may be given either way up. No sheet's stability was tested. Structures are Cartesian, in Å.", "method": "The programs are VASP 6.6.1 (our patched build r9) and our DFT code, both without spin polarisation. Each free sheet is relaxed in r²SCAN+rVV10 in VASP, within its structure type, after a rough relaxation in PBEsol. Its band edges against the vacuum are from HSE06 in VASP, plus a shift by spin–orbit coupling. Its r²SCAN edges, which are given for comparison, are also VASP's, without the coupling. For Bi₂Te₃, the spin–orbit shift is the difference between HSE06's bands with and without the coupling, in our DFT code. That sheet's bands are then interpolated onto a finer k-mesh, with the help of r²SCAN's bands with the coupling, also from our DFT code. For GaSe, the spin–orbit shift is from r²SCAN in VASP. A slightly strained common cell gives the spacing, the binding and the dipole that joining makes, which is added to the offsets. The stack is relaxed in r²SCAN+rVV10 in VASP, with no dipole correction. Its binding and dipole are from single points in r²SCAN+rVV10 in our DFT code, with a dipole correction and without spin–orbit coupling. The common cell stands for a twisted or incommensurate stack, on which the spacing and binding depend. The sheets' mixing of states and screening of each other are left out, as are excitons, and an alloy is one ordered cell. The check against measurements used only VASP, with spin–orbit shifts from r²SCAN, so the steps in our DFT code are untested against measurement.", "check_against_measurements": {"summary": "No barrier for electrons was scored against a measurement in this family. Five between dichalcogenides of Mo, W or Pt were missed by 0.07 eV on average (Baranowski 2017, Li 2021, Catanzaro 2023, Zhao 2024, Zhang 2025). The one that was found for another sheet, from MoS₂ into BN, is converted from two measurements for holes that disagree (Xing 2020, Huberich 2026), and the calculation is 1.3 eV under their mean. The barrier for holes failed its check, mostly through doubtful measurements that it missed by up to 2.8 eV, as from WSe₂ into SnS₂ (Zribi 2019). It was 0.4 to 0.5 eV too small into BN from three dichalcogenides (Ulstrup 2019, Sushko 2020, Magorrian 2022), and 0.4 too large from MoSe₂ into PbI₂ (Xiao 2020). From WS₂ into GaS it is 0.97 eV, against 0.58 for stoichiometric GaS and 0.92 for a sulphur-poor film (Lu 2021). The least change below is a guess from those misses. No binding energy was checked.", "properties": {"barrier for electrons": {"bar": "unchecked", "least_change_taken_as_resolved": "0.6 eV"}}, "failed": {"barrier for holes": "an error in a change of 1.12 eV, against a bar of 0.35 and 1.07 for predicting no change, mostly through three doubtful measurements among nine"}}, "first": {"name": "Bi2Te3", "formula": "Bi2Te3", "structure_type": "five planes, like Bi₂Te₃", "edges_against_the_facing_vacuum_eV": {"r2SCAN": {"valence": -5.629, "conduction": -4.309}, "HSE06": {"valence": -5.79, "conduction": -4.307}, "HSE06_with_spin_orbit_shift": {"valence": -5.586, "conduction": -5.146}}, "edges_in_this_cell's_zone": ["0.28 Å⁻¹ from Γ", "Γ"], "gap_eV": 0.439, "least_direct_gap_eV": 0.609, "vacuum_rise_from_far_to_facing_side_eV": -0.0, "before_relaxing": {"symbols": ["Te", "Bi", "Te", "Bi", "Te"], "cell": [[4.5, 0.0, 0.0], [-2.25, 3.897114, 0.0], [0.0, 0.0, 20.0]], "positions": [[0.0, 0.0, 7.0], [0.0, 2.598076, 8.5], [2.25, 1.299038, 10.0], [0.0, 0.0, 11.5], [0.0, 2.598076, 13.0]]}, "relaxed": {"symbols": ["Te", "Bi", "Te", "Bi", "Te"], "cell": [[4.37051, 0.0, 0.0], [-2.185255, 3.784972, 0.0], [0.0, 0.0, 21.554565]], "positions": [[0.0, 0.0, 7.0], [-0.0, 2.523315, 8.7212], [2.185255, 1.261657, 10.777283], [-0.0, 0.0, 12.833365], [0.0, 2.523315, 14.554565]]}}, "second": {"name": "GaSe", "formula": "GaSe", "structure_type": "like GaSe, with pairs of bonded cations", "edges_against_the_facing_vacuum_eV": {"r2SCAN": {"valence": -6.069, "conduction": -3.491}, "HSE06": {"valence": -6.356, "conduction": -3.353}, "HSE06_with_spin_orbit_shift": {"valence": -6.333, "conduction": -3.35}}, "edges_in_this_cell's_zone": ["0.28 Å⁻¹ from Γ", "Γ"], "gap_eV": 2.983, "least_direct_gap_eV": 3.05, "vacuum_rise_from_far_to_facing_side_eV": 0.0, "before_relaxing": {"symbols": ["Se", "Ga", "Ga", "Se"], "cell": [[3.7268, 0.0, 0.0], [-1.8634, 3.227503, 0.0], [0.0, 0.0, 18.655148]], "positions": [[0.0, 2.151669, 7.0], [0.0, 0.0, 8.107574], [0.0, 0.0, 10.547574], [0.0, 2.151669, 11.655148]]}, "relaxed": {"symbols": ["Se", "Ga", "Ga", "Se"], "cell": [[3.751026, 0.0, 0.0], [-1.875513, 3.248484, 0.0], [0.0, 0.0, 18.760122]], "positions": [[-0.0, 2.165656, 7.0], [-0.0, 0.0, 8.164081], [-0.0, 0.0, 10.596041], [-0.0, 2.165656, 11.760122]]}}, "alignment": "type I, with both carriers lowest in Bi₂Te₃", "barriers_from_first_into_second_eV": {"electron": 1.758, "hole": 0.785}, "stack": {"principal_strains": [[-0.0045, -0.0045], [0.0045, 0.0045]], "spacing_A": 3.602, "rigid_binding_meV_per_A2": 12.39, "rise_of_second_sheet_by_the_dipole_eV": -0.038, "before_relaxing": {"symbols": ["Te", "Bi", "Te", "Bi", "Te", "Te", "Bi", "Te", "Bi", "Te", "Te", "Bi", "Te", "Bi", "Te", "Se", "Ga", "Ga", "Se", "Se", "Ga", "Ga", "Se", "Se", "Ga", "Ga", "Se", "Se", "Ga", "Ga", "Se"], "cell": [[7.536075, 0.0, 0.0], [-3.768037, 6.526433, 0.0], [0.0, 0.0, 29.743687]], "positions": [[-0.0, 4.350955, 7.0], [2.512025, 4.350955, 8.7212], [1.256012, 2.175478, 10.777283], [-0.0, 4.350955, 12.833365], [2.512025, 4.350955, 14.554565], [0.0, 0.0, 7.0], [2.512025, 0.0, 8.7212], [-2.512025, 4.350955, 10.777283], [0.0, 0.0, 12.833365], [2.512025, 0.0, 14.554565], [3.768037, 2.175478, 7.0], [-1.256012, 2.175478, 8.7212], [5.024049, 0.0, 10.777283], [3.768037, 2.175478, 12.833365], [-1.256012, 2.175478, 14.554565], [0.31, 2.345478, 22.743687], [-1.574019, 3.433216, 21.579606], [-1.574019, 3.433216, 19.147646], [0.31, 2.345478, 17.983565], [4.078037, 2.345478, 22.743687], [2.194019, 3.433216, 21.579606], [2.194019, 3.433216, 19.147646], [4.078037, 2.345478, 17.983565], [-1.574019, 5.608694, 22.743687], [0.31, 0.17, 21.579606], [0.31, 0.17, 19.147646], [-1.574019, 5.608694, 17.983565], [2.194019, 5.608694, 22.743687], [4.078037, 0.17, 21.579606], [4.078037, 0.17, 19.147646], [2.194019, 5.608694, 17.983565]]}, "relaxed": {"symbols": ["Te", "Bi", "Te", "Bi", "Te", "Te", "Bi", "Te", "Bi", "Te", "Te", "Bi", "Te", "Bi", "Te", "Se", "Ga", "Ga", "Se", "Se", "Ga", "Ga", "Se", "Se", "Ga", "Ga", "Se", "Se", "Ga", "Ga", "Se"], "cell": [[7.536075, 0.0, 0.0], [-3.768037, 6.526433, 0.0], [0.0, 0.0, 29.919603]], "positions": [[0.00011, 4.350715, 7.000293], [2.511979, 4.350784, 8.725833], [1.254438, 2.175229, 10.784199], [0.00075, 4.349816, 12.838113], [2.514472, 4.343128, 14.568298], [0.000152, -0.000401, 7.00036], [2.512412, -0.000926, 8.72595], [5.025229, 4.352258, 10.783247], [-2.2e-05, 0.000494, 12.838343], [2.515409, 0.008196, 14.563635], [3.768259, 2.175185, 7.0], [-1.256033, 2.175579, 8.725688], [5.025023, -0.001997, 10.78355], [3.76755, 2.174957, 12.840173], [-1.261187, 2.174394, 14.571396], [0.310158, 2.345587, 22.91932], [-1.574109, 3.43171, 21.763072], [-1.574419, 3.432722, 19.328901], [0.315325, 2.346465, 18.16777], [4.077326, 2.345408, 22.919603], [2.194264, 3.433455, 21.762898], [2.194893, 3.434339, 19.327886], [4.07648, 2.345418, 18.162278], [-1.574651, 5.607865, 22.918716], [0.309817, 0.170095, 21.763386], [0.309564, 0.172687, 19.329677], [-1.576104, 5.601568, 18.178333], [2.193259, 5.608843, 22.919008], [4.077311, 0.170194, 21.763148], [4.078592, 0.173407, 19.328975], [2.192162, 5.614543, 18.172185]]}}, "run_times": ["HSE06 bands of a free sheet in our DFT code, on 12×12 k-points (5 atoms): 51 s on 16 vCPUs (AMD EPYC).", "HSE06 bands of a free sheet with spin–orbit coupling in our DFT code, on 12×12 k-points (5 atoms): 3,155 s on 16 vCPUs (Intel Xeon).", "r²SCAN bands of a free sheet with spin–orbit coupling in our DFT code, on 24×24 k-points (5 atoms): 75 s on 16 vCPUs (Intel Xeon).", "single point in r²SCAN+rVV10, in our DFT code, 3 runs (15 to 31 atoms): 15 to 22 s each on 8 vCPUs (AMD EPYC)."]}